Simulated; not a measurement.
{"formula": "LuPtBi", "space_group": "F-43m", "property": "sound speeds, the Debye temperature, and rough estimates of the thermal conductivity", "method": {"name": "Christoffel's equation for sound, starting from the crystal as relaxed in revPBE", "program": "dft", "run_in": "revPBE", "by_quantity": ["Debye temperature, longitudinal speed of sound, transverse speed of sound: revPBE, from the elastic constants"], "in_general": "The elastic constants, from strained cells in the ground state's own method, give the speeds and the Debye temperature. Cahill's model gives the conductivity of a glass, and Slack's formula a rough one for the crystal, with no scattering calculated and the anharmonicity guessed from Poisson's ratio. In our test on 51 measured crystals, with r²SCAN's elastic constants, Slack's was typically off by a factor of 2.6, either way. The ground state's own program gives the stresses. Our own scripts fit the elastic constants to them, and apply the published formulas."}, "structure": {"cell": {"a": 6.721}, "sites": [["Lu", "4a", 0, 0, 0], ["Pt", "4c", 0.25, 0.25, 0.25], ["Bi", "4b", 0.5, 0.5, 0.5]], "relaxed_in": "revPBE", "starting_structure": "a calculated one from the Materials Project"}, "values": {"longitudinal_sound_speed_of_a_polycrystal_in_km/s": 3.32, "shear_sound_speed_of_a_polycrystal_in_km/s": 1.76, "Debye_mean_of_the_sound_speeds_in_km/s": 1.96, "highest_sound_speed_in_any_direction_in_km/s": 3.33, "lowest_sound_speed_in_any_direction_in_km/s": 1.72, "acoustic_impedance_of_a_polycrystal_in_MRayl": 42.0, "Debye_temperature_from_the_elastic_constants_in_K": 199, "least_lattice_thermal_conductivity_at_300_K_by_Cahill's_model_in_W/(m_K)": 0.43, "lattice_thermal_conductivity_at_300_K_by_Slack's_formula_in_W/(m_K)": null}, "notes_on_the_results": {"notes": ["Sound, from the elastic constants by the DFT code's revPBE: in a polycrystal 3.32 km/s lengthwise and 1.76 in shear, from a bulk modulus of 87.2 GPa, a shear modulus of 39.1 GPa and a density of 12.67 g/cm³. Its acoustic impedance is 42.0 MRayl.", "The three waves' speeds in km/s are 3.29, 1.78 and 1.78 along a. Over all directions they range from 1.72 to 3.33.", "Debye temperature: 199 K, from a mean speed of 1.96 km/s, which is over the single crystal's directions and weights the slowest waves most.", "Cahill's model gives 0.43 W/(m K) at 300 K for the conductivity that its lattice would have as a glass, which is roughly the least that it could have.", "In revPBE it is a metal, whose electrons carry and scatter heat, so Slack's estimate is left out."]}, "run_times": {"this_calculation": ["revPBE relaxation in a fixed cell for the elastic constants, 2 runs (3 atoms, 16×16×16 k-mesh, 4 steps): 32 to 49 s each on 16 vCPUs (AMD EPYC)."]}}